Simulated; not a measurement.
{"formula": "Ca3CuIn3Sn2", "space_group": "P-62m", "property": "relaxed structure and formation energy", "method": {"name": "r²SCAN", "program": "dft", "known_error": "On alloys and other crystals with few anions or none in our tests, it missed measured formation enthalpies by 0.05 eV per atom and volumes by 1.5% on average. Its competing phases and elements may have used any of our builds. Put on one zero, their energies agreed within 0.13 meV per atom in nine of ten, but about one magnetic run in fifty ended in another state."}, "notes": ["The values with spin–orbit coupling rest on a further run, with no atom moved. All the others leave it out.", "The hull is built from a list of measured and predicted phases of these elements, in the same method. Most of those were relaxed by a learned potential and then loosely by DFT, which in a few left the potential's cell as it was.", "In our tests the cohesive energies of 22 transition metals missed by 0.4 eV per atom on average, and a compound carries its elements' errors in proportion.", "The states at the Fermi level are averaged over about 0.1 eV.", "The formation energy is relative to fcc Ca, fcc Cu, tetragonal In and grey Sn.", "Our list of phases has no other structure of this formula, so none was compared.", "r²SCAN puts grey tin, the reference for Sn, about 0.1 eV per atom too far below white tin, the metal (against the real difference in Mehl et al., arXiv:2010.07168). So a metal's formation energy can be about 0.1 eV too high for each Sn atom, as our fit to measured intermetallics also finds, with a wide scatter. That changes its energy above the hull only where elemental Sn is a competing phase."], "structure": {"cell": {"a": 7.631, "c": 4.521}, "sites": [["Ca", "3f", 0.4046, 0, 0], ["Cu", "1a", 0, 0, 0], ["In", "3g", 0.7667, 0, 0.5], ["Sn", "2d", "1/3", "2/3", 0.5]], "relaxed_in": "r²SCAN", "before_relaxation": {"source": "a guess, made by putting other elements into a known structure and scaling its cell", "space_group": "P-62m", "cell": {"a": 7.54, "c": 4.778}, "sites": [["Ca", "3f", 0.4285, 0, 0], ["Cu", "1a", 0, 0, 0], ["In", "3g", 0.7614, 0, 0.5], ["Sn", "2d", "1/3", "2/3", 0.5]]}}, "values": {"formation_energy_eV_per_atom": -0.535, "energy_above_hull_meV_per_atom": 24, "cohesive_energy_eV_per_atom": 3.19, "band_gap_eV": 0.0, "states_at_fermi_level_per_eV_per_atom": 0.23, "unenhanced_sommerfeld_coefficient_mJ_per_K2_per_mol_of_atoms": 0.54, "density_g_per_cm3": 5.58, "volume_Å3_per_atom": 25.33, "magnetic_order": "none", "formation_energy_with_spin_orbit_eV_per_atom": -0.538, "band_gap_with_spin_orbit_eV": 0.0, "states_at_fermi_level_with_spin_orbit_per_eV_per_atom": 0.23, "dimensions_of_bonding": 3, "is_polar": false, "nearest_neighbours_Å": {"Cu–In": 2.88, "In–Sn": 3.0, "Ca–Cu": 3.09}, "neighbours": {"Ca": "1 Cu at 3.09 Å, 4 Sn at 3.24 Å and 6 In (4 at 3.51 and 2 at 3.57 Å)", "Cu": "6 In at 2.88 Å and 3 Ca at 3.09 Å", "In": "2 Cu at 2.88 Å, 2 Sn at 3.00 Å, 2 In at 3.08 Å and 6 Ca (4 at 3.51 and 2 at 3.57 Å)", "Sn": "3 In at 3.00 Å and 6 Ca at 3.24 Å"}, "lowest_mixture_of_other_formulas": [{"formula": "CaIn2", "space_group": "P6_3/mmc", "share_of_atoms": 0.5, "formation_energy_eV_per_atom": -0.594, "structure_is_from": "the Materials Project"}, {"formula": "Ca6Cu2Sn7", "space_group": "C2/m", "share_of_atoms": 0.333, "formation_energy_eV_per_atom": -0.617, "structure_is_from": "the Materials Project"}, {"formula": "CaCu2Sn2", "space_group": "C2/m", "share_of_atoms": 0.167, "formation_energy_eV_per_atom": -0.338, "structure_is_from": "the Materials Project"}], "energy_above_that_mixture_meV_per_atom": 24}, "notes_on_the_results": {"notes": ["DFT reaches this structure both by itself and after a learned potential has taken the relaxation's first steps. No distortion of lower symmetry was looked for, except any that an order of spins or orbitals brings, so the crystal may be unstable against one.", "No moments survive from a start with parallel spins.", "Its electrons could fill whole bands, but these overlap the next by at least 1.38 eV."]}, "run_times": {"relaxation_and_ground_state": ["The learned potential PET-MAD, first guess at the structure, which DFT may not use (9 atoms): 12 s on 4 vCPUs (Intel Xeon).", "r²SCAN single point, 5 runs (9 atoms): from 11 s (200 k-points, light settings) to 21 s (539 k-points) on 4 vCPUs (AMD EPYC), summing to 78 s.", "r²SCAN relaxation, 2 runs (9 atoms): 19 s (96 k-points, 5 steps) and 22 s (200 k-points, 4 steps) on 4 vCPUs (AMD EPYC).", "r²SCAN relaxation (9 atoms, 539 k-points, 4 steps): 11 s on 16 vCPUs (AMD EPYC).", "r²SCAN single point with band energies (9 atoms, 225 k-points, bands at 116 k-points): 17 s on 16 vCPUs (AMD EPYC).", "r²SCAN single point with density of states (9 atoms, 112 k-points, 896-point k-mesh for the density of states): 25 s on 4 vCPUs (AMD EPYC).", "r²SCAN+SOC single point with density of states (9 atoms, 112 k-points, 896-point k-mesh for the density of states): 33 s on 16 vCPUs (AMD EPYC).", "Together these used 27 vCPU-minutes."]}}